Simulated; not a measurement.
{"property": "capture of carriers at a defect's level", "host": "4H-SiC", "formula": "SiC", "space_group": "P6_3mc", "defect": "Be on a site of Si next to Ge on a site of Si", "symbol": "Be_Si–Ge_Si", "level": "(-1/-2)", "lies_on": "the hexagonal site of Si and the hexagonal site of Si", "series": ["Capture at the levels of Be_Si–Ge_Si in 4H-SiC", "Capture at the (-1/-2) level of Be_Si in 4H-SiC, alone and with a neighbouring defect", "Capture at the (-1/-2) level of Ge_Si in 4H-SiC, alone and with a neighbouring defect"], "method": "Every value is calculated by DFT, and not measured, in our plane-wave PAW DFT code. Each is under its method's name: the screened hybrid HSE06; DD-r²SCAN, which is r²SCAN with a share of 1/ε∞ = 0.151 of unscreened exact exchange; the middle-range hybrid HISS; or plain r²SCAN, whose gap is too narrow. The cell has 160 sites, on r²SCAN's lattice, with a shifted 2×2×2 k-mesh and smooth cutoffs centred on 390 eV (HSE06, DD-r²SCAN, HISS and r²SCAN). Each charge's start came from a search of many sites, shapes and spins in r²SCAN and HSE06, on an earlier build. HSE06 relaxed those starts. To find two states that a downhill path joins, one charge's structure is then given the other charge and relaxed. Each method relaxed both states at those spins, and followed each along the line through the minima, with closed shells kept unpolarised. Lower electronic states were searched for at both minima's structures, and not at the other points. The points take a looser SCF tolerance than the default, which moved a test's energy by under 0.2 meV. Where the carrier leaves its orbital on the defect, the difference of the two curves is extended as a straight line. Levels have Kumagai and Oba's correction (Phys. Rev. B 89, 195205), and count from that method's own band edges. The ions beyond the cell are added, as a second vibration that a point charge displaces, to the relaxation energies, Huang–Rhys factors, light, barriers and cross-sections. Cross-sections follow Alkauskas, Yan and Van de Walle (Phys. Rev. B 90, 075202), on each method's anharmonic curves. All take HSE06's electron–phonon coupling with the bands within 26 meV of the edge, uncorrected for the cell's charge, and a point charge's Sommerfeld factor at HSE06's harmonic mean mass. That analysis is by our own code. There is no spin–orbit coupling, dispersion term, vibrational entropy or narrowing of the gap by vibrations.", "lab_check": {"result": "This kind missed most of the marks that were set before it was compared with measurements. Only its levels passed. The figures are HSE06's, mostly for Si, Ge and GaN, and no gate oxide or silicon nitride was checked.", "levels": "Passed in HSE06 and DD-r²SCAN, and missed in the other two. 55 of 57 were found, and missed by 0.13 eV on average (10% of the gap), and by up to 0.67. DD-r²SCAN's missed by 0.13, HISS's by 0.18 and r²SCAN's by 0.28. Differences within a host missed by 0.14 eV, which is 90% of their mean size, though those over 0.2 eV had the right sign in 93% of pairs. The only three in oxides (Ga₂O₃ and ZnO) were all about 0.4 eV too shallow (34 to 71% of their depth). HSE06's gaps of GaN and AlN are 8% too narrow, and the other hybrids' 5 to 16% too wide. Oxides' gaps may be further off.", "relaxation_energies": "Missed. 20 were too large by 0.17 eV on average (53% of the measured mean), as an offset and not a factor, and the other hybrids' were larger still. In GaN about 0.07 eV of that comes from how the measured ones are defined. Changes within a host were good to 28%, and those over 0.1 eV had the right sign in 96% of pairs. Ten phonon energies were 37% too low, largely as they leave out the ions beyond the cell.", "light": "Missed. All 16 energies were too low, by 0.45 eV on average (17%; DD-r²SCAN's missed by 12% and HISS's by 11%) and by up to 1.3 in ZnO, though changes over 0.2 eV within a host all had the right sign. Ten widths in GaN were within 11% on average, but their order was unreliable.", "cross_sections": "Missed badly. 30 of 44 got a value. The 16 that release under three times their relaxation energy were off by a median factor of 10, and by up to 10⁵. The other 14 were off by a median factor of about 6,000, and by up to 10¹⁰ or more, nearly all too low, as were all 7 at attractive centres.", "barriers": "Missed. The cross-sections' own had a value for only 11, which missed by 0.02 eV on average, or as much as their size. Of the 16 classical barriers on the curves, 8 were under 0.1 eV, and the rest were 0.12 to 2.3 eV. So a high barrier or a small cross-section here doesn't show that the real capture is slow."}, "known_error": "A random sample, of 69 levels of 25 defects, was repeated in HSE06 in a cell about twice as large, at one k-point. In gaps over 2 eV the levels moved by 0.3% of the gap on average, the relaxation energies by 1.5% of their mean and the barriers by 5% of theirs. In narrower gaps those were 1.3%, 7% and 27%, the last mostly in a few cases. Cross-sections typically moved under twofold, but at worst by over 10⁵ (in Ge). By the later, fuller set of those repeats, about one in nine distances between the minima, and one in seven Huang–Rhys factors, moved by 10% or more. Searching 26 crossings in all coordinates changed their barriers by about 20% of their mean, and lowered 5 by over 0.1 eV. In a small cell, VASP's HSE06 repeated 172 sums of the two relaxation energies to 0.3% of their mean in the wider gaps, and to 0.5% in the narrower. In one more it ended in another electronic state, and was 55% higher. A barrier that rests on an extended curve is rough. Searching 61 defects again, with three times the random moves, found a lower state at 7 of their 183 stable charges (4%).", "definitions": "Q is the mass-weighted distance along the straight line from the higher charge's minimum (x = 0) to the lower's (x = 1). A charge's relaxation energy is its energy at the other's structure above its own minimum. Its phonon energy is from the cell's curvature along Q about that minimum, and its Huang–Rhys factor counts the phonons in its relaxation. A barrier on the curves is the least classical energy at which the two states meet, with the carrier at its band's edge. Tunnelling or a crossing off the line can make a real activation energy far lower, and a repulsive centre's field adds to it. Marcus's is (released − λ)²/4λ, for the mean relaxation energy λ, where the two are within twofold. A capture is inverted if it releases more than the final charge's relaxation energy. Light's energies are vertical ones, between the level and that band's edge. They're given where they lie in the gap and both charges keep the carrier on the defect, and don't show that it glows. A width is at half height, for a Gaussian. It takes one vibration along the line for all those in the cell, and so is narrower than they would give wherever soft and stiff ones both take part. A cross-section is for direct capture by many phonons alone, into one final structure, and is the coefficient over √(3kT/m), with the density-of-states mass. It leaves out capture through excited or hydrogen-like states, other vibrations, Auger capture and light, so a real one can be far larger. The carrier is taken to be in its band, though many oxides trap holes by themselves. A host's atom between the sites, with an empty site beside it, has sometimes just swung aside by about 1 Å, with its bonds whole. A small v is a vacancy.", "notes_with_values_in_HSE06_unless_they_name_another_method": ["Some of these results are doubtful; see the notes after them."], "band_gap_eV": {"HSE06": 3.14, "DD-r²SCAN": 3.5, "HISS": 3.68, "r²SCAN": 2.61}, "level_above_valence_band_eV": {"HSE06": 1.14, "DD-r²SCAN": 1.32, "HISS": 1.48, "r²SCAN": 0.84}, "distance_between_the_minima_u½Å": {"HSE06": 1.08, "DD-r²SCAN": 1.15, "HISS": 1.27, "r²SCAN": 0.96}, "longest_move_of_an_atom_Å": {"HSE06": 0.23, "DD-r²SCAN": 0.25, "HISS": 0.28, "r²SCAN": 0.21}, "part_of_each_relaxation_energy_from_ions_beyond_the_cell_eV": 0.09, "states": [{"charge": -1, "net_spin_μB": 1, "structure_in_HSE06": "One Ge lies on a 4-fold site of Si, with 4 C at 1.94 to 1.97 Å. One Be lies on a 4-fold site of Si, with 4 C at 1.81 to 2.26 Å. Those two atoms are 2.87 Å apart.", "relaxation_energy_eV": {"HSE06": 0.47, "DD-r²SCAN": 0.52, "HISS": 0.7, "r²SCAN": 0.3}, "phonon_energy_meV": {"HSE06": 55, "DD-r²SCAN": 55, "HISS": 57, "r²SCAN": 51}, "Huang_Rhys_factor": {"HSE06": 7.8, "DD-r²SCAN": 8.6, "HISS": 11.0, "r²SCAN": 4.8}}, {"charge": -2, "net_spin_μB": 0, "structure_in_HSE06": "One Ge lies on a 4-fold site of Si, with 4 C at 1.91 to 1.98 Å. One Be lies on a 4-fold site of Si, with 4 C at 1.87 to 1.92 Å. Those two atoms are 3.05 Å apart.", "relaxation_energy_eV": {"HSE06": 0.7, "DD-r²SCAN": 0.76, "HISS": 0.88, "r²SCAN": 0.59}, "phonon_energy_meV": {"HSE06": 75, "DD-r²SCAN": 75, "HISS": 75, "r²SCAN": 75}, "Huang_Rhys_factor": {"HSE06": 8.9, "DD-r²SCAN": 9.7, "HISS": 11.0, "r²SCAN": 7.4}}], "electron_capture": {"reaction": "Be_Si–Ge_Si(-1) + e⁻ → Be_Si–Ge_Si(-2)", "centre": "repulsive", "energy_released_eV": {"HSE06": 2.0, "DD-r²SCAN": 2.18, "HISS": 2.2, "r²SCAN": 1.77}, "Marcus's_barrier_eV": {"HSE06": 0.85, "DD-r²SCAN": 0.93, "HISS": 0.63, "r²SCAN": 1.0}, "emitted_light_eV": {"HSE06": 1.3, "DD-r²SCAN": 1.42, "HISS": 1.32, "r²SCAN": 1.18}, "its_width_at_0_K_eV": {"HSE06": 0.53, "DD-r²SCAN": 0.54, "HISS": 0.56, "r²SCAN": 0.51}, "absorbed_light_that_frees_the_carrier_eV": {"HSE06": 2.48, "DD-r²SCAN": 2.7, "HISS": 2.9, "r²SCAN": 2.07}, "direct_multiphonon_cross_section_at_300_K_cm²": {"HSE06": 3.6e-22, "DD-r²SCAN": 8.3e-23, "HISS": 3.5e-22, "r²SCAN": 1.3e-21}, "its_range_among_the_hybrids_in_decades": 0.6, "in_HSE06": {"coupling_eV_per_u½Å": 0.034, "coupling_taken_at": "Be_Si–Ge_Si(-1)", "Sommerfeld_factor_at_300_K": 0.014, "coefficient_at_300_K_cm³_per_s": 7e-15, "cross_section_cm²": {"150 K": 3.7e-23, "450 K": 2.3e-21}, "its_activation_energy_near_300_K_eV": 0.11}}, "hole_capture": {"reaction": "Be_Si–Ge_Si(-2) + h⁺ → Be_Si–Ge_Si(-1)", "centre": "attractive", "energy_released_eV": {"HSE06": 1.14, "DD-r²SCAN": 1.32, "HISS": 1.48, "r²SCAN": 0.84}, "barrier_rests_on_an_extended_curve_in": "HSE06, DD-r²SCAN and HISS", "barrier_on_the_curves_eV": {"HSE06": "0.2 to 0.6, by where the extension begins", "DD-r²SCAN": "0.3 to 0.9, by where the extension begins", "HISS": "0.3 to 0.5, by where the extension begins", "r²SCAN": "not found, as the level stops moving"}, "Marcus's_barrier_eV": {"HSE06": 0.13, "DD-r²SCAN": 0.18, "HISS": 0.15, "r²SCAN": 0.09}, "emitted_light_eV": {"HSE06": 0.66, "DD-r²SCAN": 0.8, "HISS": 0.78, "r²SCAN": 0.54}, "its_width_at_0_K_eV": {"HISS": 0.42}, "absorbed_light_that_frees_the_carrier_eV": {"HSE06": 1.84, "DD-r²SCAN": 2.08, "HISS": 2.36, "r²SCAN": 1.42}, "no_cross_section": "The curves give none."}, "agreement_between_methods": {"the_level_lies": {"in the gap's lower half": "HSE06, DD-r²SCAN, HISS and r²SCAN"}, "the_electron's_capture_is": {"inverted": "HSE06, DD-r²SCAN, HISS and r²SCAN"}, "the_hole's_capture_is": {"inverted": "HSE06, DD-r²SCAN, HISS and r²SCAN"}, "range_of_λ_among_the_hybrids_as_percent_of_its_mean": 30}, "atoms_in_HSE06": {"orbital_that_takes_the_carrier": "By Löwdin's projections at x = 0.5 and one k-point, which can make like atoms differ, it has 47% on C7 (mostly p), 7% on C1 (mostly p) and 5% on C8 (mostly p), and 5% on the half of the atoms that is furthest from the defect.", "bonds_and_near_distances_that_change_most_Å_from_-1_to_-2": ["C7–Be1 2.258 → 1.887", "C3–Be1 1.830 → 1.917", "C2–Be1 1.826 → 1.909", "C1–Be1 1.813 → 1.872", "C1–Ge1 1.938 → 1.910", "Si1–C7 1.857 → 1.831"], "columns": "atom | place at x = 0, in Å from the defect's middle | move to x = 1, in Å | moments at x = 0 and 1, in μB | Bader charges likewise", "nearest_atoms": ["Ge1 | 0.77 -1.21 -0.04 | 0.00 0.01 0.00 | 0.01 0.00 | 1.57 1.58", "Be1 | -0.77 1.21 0.04 | 0.01 0.22 -0.08 | 0.05 0.00 | 1.65 1.65", "C1 | 0.78 0.61 -0.69 | 0.01 -0.02 0.00 | 0.05 0.00 | -2.52 -2.52", "C2 | -2.30 0.53 -0.67 | -0.01 -0.01 0.00 | 0.03 0.00 | -2.87 -2.87", "C3 | -0.76 1.41 1.86 | 0.00 0.00 0.01 | 0.03 0.00 | -2.87 -2.87", "C4 | -0.82 -2.17 -0.69 | 0.00 0.00 0.00 | 0.00 0.00 | -2.56 -2.57", "C5 | 0.78 -1.25 1.92 | 0.00 0.00 0.00 | 0.00 0.00 | -2.56 -2.57", "C6 | 2.37 -2.17 -0.69 | 0.00 -0.01 0.00 | 0.02 0.00 | -2.57 -2.59", "C7 | -0.75 3.34 -0.72 | -0.01 -0.13 0.05 | 0.46 0.00 | -2.37 -2.88", "Si1 | -2.31 4.07 -0.02 | 0.05 -0.01 -0.03 | 0.04 0.00 | 2.86 2.85", "Si2 | -0.76 3.18 -2.58 | 0.00 0.01 0.07 | 0.04 0.00 | 2.87 2.86", "C8 | -2.30 5.85 -0.67 | 0.00 0.00 0.00 | 0.04 0.00 | -2.83 -2.87"]}, "curves_in_HSE06": {"columns": "x | Q in u½Å | the cell's energy in eV above its own minimum, of Be_Si–Ge_Si(-1) | of Be_Si–Ge_Si(-2). Brackets mark a point that the curve leaves out, as one charge's electrons are changing their state there or before it, and a dash one that wasn't obtained.", "points": ["-2.43 | -2.63 | 2.598 | 5.333", "-1.79 | -1.94 | 1.403 | 3.739", "-1.19 | -1.28 | 0.606 | 2.444", "-0.58 | -0.63 | 0.145 | 1.393", "0.00 | 0.00 | 0.000 | 0.615", "0.25 | 0.27 | 0.026 | 0.365", "0.50 | 0.54 | 0.102 | 0.172", "0.75 | 0.81 | 0.226 | 0.046", "1.00 | 1.08 | (0.383) | 0.000", "1.44 | 1.56 | (0.553) | 0.183", "1.78 | 1.93 | – | 0.652", "2.09 | 2.26 | – | 1.460", "2.37 | 2.57 | – | 2.672"]}, "host_crystal": {"primitive_cell_Å": ["3.0779 0.0000 0.0000", "-1.5390 2.6655 0.0000", "0.0000 0.0000 10.0772"], "supercell_matrix": [[0, 4, 0], [2, -1, -1], [-5, -2, 0]], "nearest_image_Å": 12.3, "means_over_directions_in_r²SCAN": {"optical_permittivity": 6.64, "static_permittivity": 10.0, "mean_longitudinal_optical_phonon_meV": 121}, "masses_of_one_band_and_valley_in_HSE06": {"electron": {"density_of_states": 0.35, "harmonic_mean": 0.34}, "hole": {"density_of_states": 1.6, "harmonic_mean": 0.68}}}, "notes_on_the_results": {"notes_with_values_in_HSE06_unless_they_name_another_method": ["In HSE06 and DD-r²SCAN the range of the hole's barrier includes an extension from a point at which two orbitals seem to mix, which tends to be too high.", "In HSE06 and DD-r²SCAN the carrier changes its orbital on the defect between the minima. The curves keep to one orbital, so barriers beyond that change are less sure.", "In r²SCAN the level stops moving along the line before it reaches the valence band. An excited state, which an extended curve may follow, or other motions could still take it there, so this doesn't show that holes are captured slowly.", "In r²SCAN the curves leave out one or more points at or between the minima, from where the energy or slope breaks from their trend, so barriers beyond that are less sure."]}, "run_times": ["HSE06 relaxation and search for lower electronic states in our DFT code, 3 runs (160 atoms): 20 to 26 s each on one H100.", "HSE06 in our DFT code: both charges' relaxations, the points of both curves, and the searches for lower electronic states (160 atoms): 176 s on one H100.", "HSE06 relaxation of the perfect supercell, and band edges in the primitive cell, in our DFT code (160 atoms): 12 s on one H200.", "HSE06 electron–phonon couplings with the band edges in our DFT code (160 atoms): 107 s on one H100.", "DD-r²SCAN in our DFT code: both charges' relaxations, the points of both curves, and the searches for lower electronic states (160 atoms): 219 s on one H100.", "DD-r²SCAN relaxation of the perfect supercell, and band edges in the primitive cell, in our DFT code (160 atoms): 15 s on one H100.", "HISS in our DFT code: both charges' relaxations, the points of both curves, and the searches for lower electronic states (160 atoms): 204 s on one H100.", "HISS relaxation of the perfect supercell, and band edges in the primitive cell, in our DFT code (160 atoms): 33 s on one H200.", "r²SCAN in our DFT code: both charges' relaxations, the points of both curves, and the searches for lower electronic states (160 atoms): 806 s on 32 vCPUs (AMD EPYC 9755).", "r²SCAN relaxation of the perfect supercell, and band edges in the primitive cell, in our DFT code (160 atoms): 17 s on 32 vCPUs (AMD EPYC)."]}